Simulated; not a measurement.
{"material": "amorphous Sn₅₂In₃₈Si₁₀ oxide", "nominal_atomic_percent": {"In": 13.52, "O": 64.41, "Si": 3.56, "Sn": 18.51}, "how_its_cells_were_made": "The learned potential PET-MAD-S 1.6 cooled 6 melts of about 103 atoms (starting temperature 3300 to 3800 K) at 73 to 84 K/ps, with its pressure corrected to DFT's, to 45% of their starting temperature, and then to 300 K in a few ps. VASP, in r²SCAN+rVV10 without spin, then relaxed each glass's atoms and volume at 0 K. Springs kept the hot anions from pairing. So fast a quench leaves more disorder than a real glass has, and the composition may really crystallise or unmix.", "cell": "Number 4 of 6. One cell's values scatter about the glass's.", "atoms_in_the_cell": {"In": 14, "O": 65, "Si": 3, "Sn": 19}, "structure": {"method": "A learned potential's quench, last relaxed in r²SCAN+rVV10 by our DFT code.", "cubic_cell_side_angstrom": 10.909, "positions_angstrom": {"In": [[6.88, 8.23, 8.07], [1.94, 0.05, 0.91], [6.9, 6.62, 4.95], [4.39, 5.0, 0.07], [10.47, 6.38, 2.16], [10.09, 10.76, 7.75], [9.53, 0.61, 1.76], [3.04, 10.84, 7.7], [2.29, 2.93, 6.02], [10.32, 8.85, 4.68], [1.63, 3.38, 1.97], [3.91, 8.59, 5.0], [4.73, 2.43, 2.0], [6.14, 2.99, 5.07]], "O": [[3.91, 10.52, 5.88], [3.21, 9.23, 1.11], [0.84, 4.01, 8.98], [3.07, 4.92, 6.08], [5.76, 5.74, 6.94], [7.53, 5.91, 3.06], [8.85, 1.72, 7.47], [7.84, 5.01, 0.66], [4.4, 4.68, 8.72], [1.16, 10.08, 7.11], [3.68, 4.26, 2.22], [10.09, 10.83, 5.57], [10.38, 2.01, 3.71], [0.7, 7.96, 1.02], [5.61, 9.56, 10.57], [1.88, 6.44, 8.49], [5.45, 5.04, 4.49], [6.34, 8.36, 2.4], [10.43, 6.46, 10.26], [2.76, 2.03, 7.83], [1.06, 5.26, 1.32], [5.51, 3.25, 0.18], [9.95, 4.44, 2.71], [10.49, 9.01, 9.01], [8.25, 3.61, 4.7], [5.67, 0.83, 1.06], [1.6, 1.11, 4.96], [8.36, 10.12, 0.43], [0.57, 7.48, 3.65], [5.91, 8.42, 5.58], [0.96, 1.99, 0.62], [9.0, 7.63, 1.42], [6.08, 3.03, 7.19], [5.16, 0.21, 8.16], [2.98, 6.61, 10.88], [2.53, 9.59, 3.75], [9.64, 5.27, 7.77], [5.23, 10.48, 3.52], [6.73, 0.87, 5.59], [6.38, 2.86, 3.02], [0.19, 1.43, 8.8], [10.89, 10.51, 0.49], [5.45, 6.75, 0.34], [10.64, 7.69, 6.64], [4.91, 7.63, 8.59], [0.03, 10.5, 3.22], [7.88, 10.05, 7.69], [2.96, 1.33, 2.36], [8.06, 6.97, 6.75], [2.72, 9.22, 9.16], [3.19, 0.89, 10.25], [9.23, 3.64, 9.81], [2.66, 3.87, 10.7], [1.57, 4.03, 4.03], [8.44, 2.4, 1.32], [9.85, 5.76, 5.16], [7.89, 7.44, 9.79], [6.95, 1.47, 9.56], [3.41, 6.99, 3.51], [4.04, 2.44, 4.72], [7.0, 4.6, 9.08], [0.17, 3.21, 6.32], [7.86, 10.88, 2.97], [2.85, 7.75, 6.55], [8.3, 8.55, 4.56]], "Si": [[5.84, 4.47, 7.94], [0.1, 0.7, 4.44], [9.6, 6.43, 6.59]], "Sn": [[1.83, 2.36, 9.64], [10.15, 3.11, 8.11], [3.51, 5.05, 4.08], [7.46, 3.09, 10.61], [8.75, 5.65, 9.61], [5.18, 0.58, 10.09], [1.27, 8.29, 7.95], [10.3, 3.88, 4.62], [6.98, 0.99, 7.55], [2.1, 8.14, 2.43], [4.07, 8.23, 10.39], [6.64, 10.09, 1.55], [3.74, 6.25, 7.51], [3.46, 0.5, 4.17], [9.95, 8.77, 0.01], [1.34, 5.55, 10.27], [8.0, 3.94, 2.67], [7.14, 6.89, 1.33], [6.93, 10.03, 4.59]]}}, "density": {"method": "The volume that VASP's r²SCAN+rVV10 gave after the learned potential's quench.", "known_error": "It was 4% from the measured density (root mean square) in 45 oxide glasses and dense films.", "g_per_cm3": 6.38}, "thermal_conductivity": {"method": "Calculated by the harmonic theory of Allen and Feldman, in r²SCAN+rVV10 without spin, by our plane-wave PAW DFT code. That relaxed the cell's atoms again at its volume, to 0.003 eV/Å, and found its force constants by perturbation theory, at 500 eV and Γ. They were interpolated to 4×4×4 wavevectors, with the long-ranged forces of the Born charges. A mode's diffusivity sums its couplings to the others by the heat flux, and we gave that sum's delta function a Gaussian's standard deviation of 1.1 meV, which is four spacings of the lower half of the modes. The modes have Bose–Einstein statistics, and the structure is frozen at every temperature. Anharmonicity, the long free paths of sound waves, any electrons' heat and a film's interfaces are left out.", "known_error": "It usually reads low, and it failed its check on films. For about 55 bulk oxide glasses at room temperature, it gave a median 0.8 of the measured value, and 0.65 to 1.1 for eight in ten. About a quarter of those were measured as diffusivities, which we multiplied by our own heat capacities. For 19 oxide and nitride films the median was 0.8 too, but that range was 0.5 to 1.6, and it predicted the changes between one laboratory's films no better than assuming none. In–Zn and In–Ga–Zn oxides read 0.45 to 0.75, and no oxide of Hf or Zr could be checked. Other temperatures are nearly unchecked, and the cold values can be much lower still, as Si₃N₄'s was at 100 K.", "at_300_k_w_per_m_k": 0.756, "along_x_y_and_z_at_300_k_w_per_m_k": [0.766, 0.768, 0.735], "by_temperature_w_per_m_k": {"100 K": 0.423, "150 K": 0.556, "200 K": 0.648, "250 K": 0.712, "300 K": 0.756, "400 K": 0.812, "500 K": 0.842, "600 K": 0.861}}, "dielectric_response": {"method": "Perturbation theory in r²SCAN+rVV10 by our DFT code, on a shifted 2×2×2 mesh, with the ions' part from the harmonic modes at Γ. One soft mode can dominate that part in a cell.", "known_error": "These weren't themselves checked against measurements. In 356 oxide cells both constants were a median 2% above those of a method in VASP, whose static constant erred by about 25% against measured oxides. That one was 1.6 to 1.8 times too high for five of nine films with much La or Zr, and only 0.4 to 0.6 of the four highest measured constants, those of Nb₂O₅, SrTa₂O₆, LaLuO₃ and a bismuth borate.", "electronic_dielectric_constant": 4.17, "static_dielectric_constant": 14.7, "mean_born_charges_e": {"In": 3.37, "O": -2.07, "Si": 3.28, "Sn": 4.08}}, "run_times": ["r²SCAN+rVV10 relaxation, perturbation theory with a field and Allen–Feldman sums in our DFT code (101 atoms): 714 s on 16 vCPUs (AMD EPYC)."]}